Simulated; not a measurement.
{"formula": "Ge2SiO6", "space_group": "C2/c", "property": "dielectric response", "method": {"name": "r²SCAN perturbation theory, at 0 K", "program": "dft", "known_error": "In our tests against measurements, in r²SCAN, electronic permittivities of main-group and closed-shell compounds were typically 4% too high (65 crystals), and static ones under 20 were 4% off (85, mostly measured at room temperature)."}, "notes": ["The indices and the reflectance, at normal incidence, hold well below the gap and above the vibrations, and the polarisability is by Clausius and Mossotti's relation. A single permittivity is a mean over directions, and the single index and the reflectance follow from the mean electronic permittivity. The principal indices are listed lowest first, and the birefringence is their spread.", "Tensors have x along a and y in the plane of a and b, and a Born tensor is that of the atom at its site's listed position, with a row for each direction of the field. An element's sites are numbered in the structure's order.", "The listed frequencies are harmonic, at Γ and transverse, with each degenerate set given once. Stability away from Γ wasn't calculated.", "The remaining notes are on the crystal's structure and ground state.", "The crystal's structure is within 0.1 Å of space group Ibam.", "The gap in r²SCAN is typically 20 to 30% too narrow, by our tests."], "caution": "Some of these results are doubtful; see the notes after them.", "values": {"static_permittivity": 4.71, "electronic_permittivity": 2.49, "ionic_permittivity": 2.21, "refractive_index": 1.58, "principal_refractive_indices": [1.558, 1.582, 1.596], "birefringence": 0.038, "reflectance_below_the_gap": 0.05, "electronic_polarisability_Å3_per_formula_unit": 10.7, "static_permittivity_tensor": [[4.85, 0, 0.46], [0, 4.97, 0], [0.46, 0, 4.3]], "electronic_permittivity_tensor": [[2.48, 0, 0.03], [0, 2.55, 0], [0.03, 0, 2.44]], "born_charges_e": [{"site": "Ge", "mean": 3.32, "tensor": [[3.22, -0.32, -0.08], [0.15, 3.42, -0.26], [-0.08, 0.57, 3.32]]}, {"site": "Si", "mean": 3.3, "tensor": [[3.63, 0, 0.75], [0, 3.58, 0], [0.74, 0, 2.69]]}, {"site": "O1", "mean": -1.66, "tensor": [[-1.66, -0.56, -0.66], [-0.5, -1.76, -0.66], [-0.47, -0.61, -1.57]]}, {"site": "O2", "mean": -1.66, "tensor": [[-2.1, 0.82, -0.19], [0.83, -1.77, 0.07], [-0.37, 0.16, -1.12]]}, {"site": "O3", "mean": -1.64, "tensor": [[-1.28, -0.42, 0.55], [-0.4, -1.68, 0.74], [0.55, 0.77, -1.98]]}], "infrared_active_frequencies_cm-1": [114, 166, 187, 218, 220, 244, 279, 284, 294, 311, 417, 438, 444, 542, 550, 614, 641, 691, 879, 910, 955, 1013, 1034, 1060], "permittivity_that_each_adds": [0.04, 0.06, 0.0, 0.31, 0.06, 0.0, 0.13, 0.49, 0.0, 0.0, 0.22, 0.08, 0.02, 0.0, 0.04, 0.0, 0.03, 0.11, 0.12, 0.18, 0.23, 0.0, 0.05, 0.02], "other_optical_frequencies_cm-1": [19, 21, 90, 91, 92, 122, 222, 230, 253, 253, 282, 305, 371, 413, 440, 462, 543, 559, 615, 668, 707, 879, 908, 951, 970, 1011, 1046], "highest_polar_longitudinal_frequency_cm-1": 1094}, "structure": {"cell": {"a": 10.689, "b": 11.198, "c": 5.162, "beta": 118.77}, "sites": [["Ge", "8f", 0.2495, 0.0839, 0.378], ["Si", "4e", 0, 0.2509, 0.25], ["O", "8f", 0.0983, 0.3329, 0.537], ["O", "8f", 0.0989, 0.169, 0.1604], ["O", "8f", 0.2485, 0.0496, 0.7076]], "relaxed_in": "r²SCAN", "starting_structure": "a calculated one from the Alexandria database"}, "ground_state": {"method": "r²SCAN", "program": "dft", "energy_above_hull_meV_per_atom": 76, "magnetic_order": "none"}, "notes_on_the_results": {"notes": ["Of the 2.21 that the ions add to the mean permittivity, 0.49 comes from the vibration at 284 cm⁻¹ (kinetic energy 84% O and 15% Ge), 0.31 from that at 218 cm⁻¹ (64% O and 29% Ge) and 0.23 from that at 955 cm⁻¹ (69% O and 30% Si). The polar vibrations' mean frequency, weighted by what each adds and taken over inverse squares, is 322 cm⁻¹. That leaves out those under 166 cm⁻¹, which together add only 0.04.", "The lowest optical vibration's kinetic energy is 84% O and 11% Ge, and the highest one's 76% O and 22% Si.", "The lowest frequency is too near zero to tell whether the crystal would distort, since for such a vibration a real one under 20 cm⁻¹ can't be told from an imaginary one.", "The structure's symmetry forbids piezoelectricity."]}, "run_times": {"this_property": ["r²SCAN DFPT Γ-point phonons, permittivity and Born charges with their ground state (18 atoms, 45 k-points, further k-points of its own for the field's response): 25 s on 16 vCPUs (AMD EPYC)."]}}